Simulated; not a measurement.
{"formula": "KInZrF6", "space_group": "P-31c", "property": "spin–orbit splittings at the band edges", "method": {"name": "r²SCAN with spin–orbit coupling", "program": "dft", "known_error": "In our tests on 11 semiconductors with no atom heavier than tellurium, r²SCAN's split-off energies were typically 5% under the measured ones (in Carrier and Wei, arXiv:cond-mat/0403409), while its gaps are usually too narrow, and its spin splittings have had only one test against measurement (Sakano et al., arXiv:1205.3005)."}, "notes": ["The bands, and so the gap, were made self-consistent with spin–orbit coupling, with no atom moved.", "The crystal has an inversion, which with time reversal keeps every level twofold, so no band's spins are split.", "The remaining notes are on the crystal's structure and ground state.", "The gap of a halide in r²SCAN is typically 25 to 35% too narrow, by our tests."], "values": {"r²SCAN_gap_without_the_coupling_eV": 3.59, "r²SCAN_gap_with_the_coupling_eV": 3.57, "valence_top_at": "Γ", "conduction_bottom_at": "Γ", "valence_spin_splitting_meV": 0, "valence_spin_splitting_coefficient_α_eV_Å": 0, "conduction_spin_splitting_meV": 0, "conduction_spin_splitting_coefficient_α_eV_Å": 0}, "structure": {"cell": {"a": 6.529, "c": 9.232}, "sites": [["K", "2c", "1/3", "2/3", 0.25], ["In", "2b", 0, 0, 0], ["Zr", "2d", "2/3", "1/3", 0.25], ["F", "12i", 0.0737, 0.4099, 0.6297]], "relaxed_in": "r²SCAN", "starting_structure": "a calculated one from the Alexandria database"}, "ground_state": {"method": "r²SCAN", "program": "dft", "energy_above_hull_meV_per_atom": 87, "magnetic_order": "none"}, "notes_on_the_results": {"notes": ["Without the coupling, neither edge is a threefold level that lies clear of the other bands, so no split-off energy is given."]}, "run_times": {"this_property": ["r²SCAN+SOC single point with band energies (18 atoms, 24 k-points, with a search for the band edges over many further k-points): 20 s on 16 vCPUs (Intel Xeon)."]}}